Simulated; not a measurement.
{"formula": "RhPS", "space_group": "Pca2_1", "property": "refractive index and optical absorption", "method": {"name": "r²SCAN by independent particles, moved to HSE06's gap, without excitons, local fields, phonons or spin–orbit coupling", "program": "dft", "known_error": "In our tests on 54 crystals with direct gaps over 1.2 eV, it missed the refractive index measured below the gap by 3% on average, while Abbe numbers were about a quarter too high, and absorption near the edge was often only half the measured."}, "notes": ["The onsets share the error of HSE06's gap. In our tests on 13 compounds of Ru, Rh or Os without moments, to which it gave under 2.3 eV, HSE06's gap was always wider than the measured one, by 0.35 eV on average.", "Coordinates of k are in the reciprocal axes of the conventional cell.", "The remaining notes are on the crystal's structure and ground state.", "The gap in r²SCAN is typically 20 to 30% too narrow, by our tests."], "values": {"refractive_index_at_long_wavelengths": 3.71, "electronic_permittivity": 13.8, "refractive_index_at_589_nm": 4.34, "refractive_index_at_589_nm_by_polarisation": {"along a": 4.33, "along b": 4.37, "along c": 4.31}, "birefringence_at_long_wavelengths": 0.017, "birefringence_at_589_nm": 0.068, "abbe_number": null, "onset_of_direct_absorption_at_1_per_μm_eV": 2.52, "onset_above_band_gap_eV": 0.33, "onset_of_direct_absorption_at_10_per_μm_eV": 2.66, "direct_absorption_at_589_nm_per_μm": 0, "efficiency_of_an_ideal_solar_cell_0.5_μm_thick_by_direct_absorption_percent": 10.1}, "structure": {"cell": {"a": 5.661, "b": 5.698, "c": 5.641}, "sites": [["Rh", "4a", 0.0091, 0.2408, 0], ["P", "4a", 0.1094, 0.1342, 0.387], ["S", "4a", 0.1096, 0.6431, 0.1043]], "relaxed_in": "r²SCAN", "starting_structure": "a calculated one from the Open Quantum Materials Database"}, "ground_state": {"method": "r²SCAN", "program": "dft", "energy_above_hull_meV_per_atom": 0, "magnetic_order": "none"}, "notes_on_the_results": {"notes": ["Every transition is moved up by 0.55 eV, which makes the least direct gap 2.52 eV, as in HSE06. The band gap in HSE06 is 2.19 eV, and without phonons nothing is absorbed between the two.", "The transition across r²SCAN's least direct gap, at a point near k = (0.43, 0.37, 0.03), is weak: its Kane energy 2|p|²/m is 0.40 eV, as a mean over polarisations (1.1 along a, 0.02 along b and 0.09 along c). The first transition at that point whose mean Kane energy is 1 eV or more lies 0.23 eV higher.", "The polarisations' onsets lie close together: their spread, from where one reaches 1 per μm to where all do, is 0.03 eV.", "Up to 10 eV, the mean ε₂, smoothed, has a peak of 27 at 3.4 eV.", "The mean index rises by 1.0049 from 656 to 486 nm, for an Abbe number of 3.3, which doesn't count, since the crystal absorbs at or near those wavelengths.", "Sunlight (AM1.5G) offers 10.7 mA/cm² above the band gap of 2.19 eV, of which a film 500 nm thick on a mirror, with no reflection at its front, absorbs 5.9 by direct transitions. With only the radiative loss of a perfect absorber with that gap, a film's efficiency would be 10.1%. With so indirect a gap a real film also absorbs with a phonon's help, as silicon does, and could be far more efficient."]}, "run_times": {"this_property": ["HSE06 single point with band energies (12 atoms, 54 k-points, bands at 11 k-points): 37 s on 16 vCPUs (AMD EPYC).", "r²SCAN single point with independent-particle optics, 2 runs (12 atoms, 96 k-points): 25 s (1 k-point for the optics, 39 empty bands) and 5.3 min (59 empty bands) on 4 vCPUs (AMD EPYC).", "Together these used 33 vCPU-minutes."]}}